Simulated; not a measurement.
{"formula": "C16H20N2O2", "space_group": "P1", "property": "spin–orbit splittings at the band edges", "method": {"name": "r²SCAN with spin–orbit coupling", "program": "dft", "known_error": "In our tests on 11 semiconductors with no atom heavier than tellurium, r²SCAN's split-off energies were typically 5% under the measured ones (in Carrier and Wei, arXiv:cond-mat/0403409), while its gaps are usually too narrow, and its spin splittings have had only one test against measurement (Sakano et al., arXiv:1205.3005)."}, "notes": ["The bands, and so the gap, were made self-consistent with spin–orbit coupling, with no atom moved.", "Coordinates of k are in the reciprocal axes of the conventional cell.", "The remaining notes are on the crystal's structure and ground state.", "In a crystal of molecules, the gap in r²SCAN+rVV10 was typically 35 to 45% narrower than by G₀W₀ in our tests."], "values": {"r²SCAN_gap_without_the_coupling_eV": 4.45, "r²SCAN_gap_with_the_coupling_eV": 4.45, "valence_top_at": "zone-boundary point k = (−0.5, 0.5, 0.5)", "conduction_bottom_at": "zone-boundary point k = (0, 0, 0.5)", "valence_spin_splitting_meV": 0, "valence_spin_splitting_coefficient_α_eV_Å": "under 0.05", "conduction_spin_splitting_meV": 0, "conduction_spin_splitting_coefficient_α_eV_Å": "under 0.05"}, "structure": {"cell": {"a": 7.316, "b": 7.354, "c": 13.308, "alpha": 89.7, "beta": 100.35, "gamma": 109.8}, "sites": [["C", "1a", 0, 0, 0], ["C", "1a", 0.0046, 0.449, 0.68], ["C", "1a", 0.0219, 0.2309, 0.541], ["C", "1a", 0.0276, 0.6121, 0.6065], ["C", "1a", 0.0311, 0.0288, 0.8901], ["C", "1a", 0.0598, 0.8339, 0.2683], ["C", "1a", 0.1022, 0.3077, 0.6519], ["C", "1a", 0.159, 0.9159, 0.8636], ["C", "1a", 0.1839, 0.427, 0.413], ["C", "1a", 0.2097, 0.5976, 0.3463], ["C", "1a", 0.253, 0.2177, 0.1323], ["C", "1a", 0.3181, 0.9501, 0.0498], ["C", "1a", 0.3548, 0.9718, 0.9396], ["C", "1a", 0.4228, 0.7431, 0.3768], ["C", "1a", 0.4324, 0.9972, 0.5055], ["C", "1a", 0.4562, 0.276, 0.1994], ["C", "1a", 0.4703, 0.8293, 0.4842], ["C", "1a", 0.4742, 0.0763, 0.6053], ["C", "1a", 0.4832, 0.5137, 0.9823], ["C", "1a", 0.5071, 0.51, 0.8813], ["C", "1a", 0.5101, 0.9941, 0.1262], ["C", "1a", 0.5514, 0.742, 0.5655], ["C", "1a", 0.5562, 0.9893, 0.6856], ["C", "1a", 0.5869, 0.4744, 0.1693], ["C", "1a", 0.5949, 0.8218, 0.665], ["C", "1a", 0.6159, 0.4726, 0.0606], ["C", "1a", 0.6635, 0.4631, 0.8566], ["C", "1a", 0.7338, 0.1677, 0.2771], ["C", "1a", 0.7726, 0.4263, 0.0352], ["C", "1a", 0.7959, 0.4209, 0.9338], ["C", "1a", 0.9529, 0.5278, 0.4955], ["C", "1a", 0.9618, 0.6846, 0.4203], ["H", "1a", 0.0662, 0.5098, 0.7586], ["H", "1a", 0.0762, 0.1864, 0.7016], ["H", "1a", 0.1044, 0.1835, 0.8816], ["H", "1a", 0.0938, 0.1364, 0.5162], ["H", "1a", 0.0778, 0.7607, 0.8661], ["H", "1a", 0.1121, 0.7939, 0.2031], ["H", "1a", 0.1537, 0.9802, 0.2988], ["H", "1a", 0.1832, 0.7036, 0.6151], ["H", "1a", 0.1872, 0.9405, 0.7858], ["H", "1a", 0.1939, 0.5365, 0.2689], ["H", "1a", 0.2626, 0.3815, 0.6619], ["H", "1a", 0.2357, 0.796, 0.0574], ["H", "1a", 0.362, 0.5508, 1.0018], ["H", "1a", 0.3709, 0.0697, 0.4444], ["H", "1a", 0.4043, 0.545, 0.8216], ["H", "1a", 0.441, 0.8814, 0.9267], ["H", "1a", 0.4441, 0.1224, 0.932], ["H", "1a", 0.4317, 0.2966, 0.2768], ["H", "1a", 0.4405, 0.857, 0.3226], ["H", "1a", 0.4434, 0.2072, 0.6195], ["H", "1a", 0.5244, 0.668, 0.367], ["H", "1a", 0.5176, 0.5803, 0.1815], ["H", "1a", 0.5828, 0.6123, 0.5494], ["H", "1a", 0.5903, 0.0519, 0.7633], ["H", "1a", 0.6602, 0.7536, 0.727], ["H", "1a", 0.682, 0.4595, 0.7776], ["H", "1a", 0.7291, 0.5162, 0.2219], ["H", "1a", 0.7252, 0.2526, 0.3417], ["H", "1a", 0.747, 0.0312, 0.3031], ["H", "1a", 0.794, 0.4433, 0.4872], ["H", "1a", 0.8655, 0.2456, 0.2458], ["H", "1a", 0.8788, 0.3944, 0.0941], ["H", "1a", 0.847, 0.3684, 0.6765], ["H", "1a", 0.8629, 0.149, 0.5299], ["H", "1a", 0.9184, 0.3839, 0.9157], ["H", "1a", 0.8876, 0.9832, 0.8384], ["H", "1a", 0.9165, 0.0844, 0.0234], ["H", "1a", 0.9205, 0.8472, 0.01], ["H", "1a", 0.9098, 0.8345, 0.2433], ["H", "1a", 0.9443, 0.7043, 0.6211], ["O", "1a", 0.1513, 0.3197, 0.1382], ["O", "1a", 0.2856, 0.3249, 0.4074], ["O", "1a", 0.6152, 0.8963, 0.1206], ["O", "1a", 0.8678, 0.7929, 0.4272], ["N", "1a", 0.0509, 0.3933, 0.4746], ["N", "1a", 0.0626, 0.6909, 0.3442], ["N", "1a", 0.1924, 0.0582, 0.069], ["N", "1a", 0.5529, 0.1322, 0.2013]], "relaxed_in": "r²SCAN+rVV10", "starting_structure": "a measured one from the Crystallography Open Database"}, "ground_state": {"method": "r²SCAN+rVV10", "program": "dft", "energy_above_hull_meV_per_atom": 133, "magnetic_order": "none"}, "notes_on_the_results": {"notes": ["Without the coupling, neither edge is a threefold level that lies clear of the other bands, so no split-off energy is given.", "Spins at the valence edge: the band's two branches lie within 1 meV of each other. Near the zone-boundary point k = (−0.5, 0.5, 0.5) they have no splitting that is linear in k, or one with a coefficient under 0.05 eV Å. The fit gives about 0.010, which is too small to be resolved here.", "Spins at the conduction edge: the band's two branches lie within 1 meV of each other. Near the zone-boundary point k = (0, 0, 0.5) they have no splitting that is linear in k, or one with a coefficient under 0.05 eV Å."]}, "run_times": {"this_property": ["r²SCAN single point, 2 runs (80 atoms): 24 s (18 k-points) and 54 s (75 k-points) on 16 vCPUs (Intel Xeon).", "r²SCAN single point with band energies, 2 runs (80 atoms, 18 k-points): 47 s (bands at 39 k-points) and 91 s (bands at 89 k-points) on 16 vCPUs (Intel Xeon).", "r²SCAN+SOC single point with band energies (80 atoms, 18 k-points, with a search for the band edges over many further k-points): 4.7 min on 16 vCPUs (Intel Xeon).", "Together these used 2.2 vCPU-hours."]}}